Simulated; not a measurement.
{"formula": "Zr3NiIr2ZnGa2", "space_group": "Amm2", "property": "orbital make-up of the electronic states", "method": {"name": "r²SCAN, with Löwdin's projections of the states", "program": "our DFT code", "known_error": "In our tests on 61 crystals, our DFT code and VASP agreed within 0.05 eV on a centre and 1 point on a share nine times in ten, but another choice of orbitals often changes a share by 10 to 60% of itself, and typically moves a centre by 0.1 eV, or by 0.3 for an early metal's d and 0.7 for a metal's p."}, "notes": ["Our DFT code projects the states on free atoms' orbitals, made orthogonal by Löwdin's method, and our own script averages over energy, so counts and shares are approximate.", "A shell's centre is the mean energy of the middle 80% of its filled states, over all its element's atoms, and its marks are the means around their 10% and 90% points. Its count includes its share of the bonds, so a formally empty shell has one too.", "In our tests against measurement (in arXiv:1505.05245 and arXiv:2007.11150), r²SCAN put the d states of Zn and Cd 1.6 to 3.2 eV too high.", "Energies are from the Fermi level, and states are counted down to −12 eV, or −17 for Zr 4d, Zn 3d, Ga 4s and Ga 4p. A shell may have gaps between its marks, so its centre is a mean and needn't be a level. Weight in a distant band can pull a mark far out, and the centre too.", "Densities of states are of both spins, and are converged to about 5%, except beside narrow peaks and in dips. Those at the Fermi level are averaged over about 0.1 eV, so beside a steep edge they take in its tail.", "The rest of the states lies in shells that aren't named, such as most elements' outer s, or in no orbital, as between the atoms. Most metals' empty p shells aren't projected on, so their neighbours' counts and shares take in part of that weight.", "These states are calculated without spin–orbit coupling, which would split Ir 5d."], "structure": {"cell": {"a": 3.355, "b": 12.391, "c": 7.18}, "sites": [["Zr", "2a", 0, 0, 0], ["Zr", "4d", 0, 0.1973, 0.3978], ["Ni", "2a", 0, 0, 0.6027], ["Ir", "4e", 0.5, 0.1683, 0.0966], ["Zn", "2b", 0.5, 0, 0.3413], ["Ga", "4e", 0.5, 0.1267, 0.7252]], "relaxed_in": "r²SCAN", "starting_structure": "a calculated one from the Open Quantum Materials Database"}, "values": {"filled_shells": {"Zr 4d": {"electrons_per_atom": 3.1, "centre_eV": -2.65, "lower_mark_eV": -5.6, "upper_mark_eV": -0.4}, "Ni 3d": {"electrons_per_atom": 8.9, "centre_eV": -1.93, "lower_mark_eV": -3.0, "upper_mark_eV": -1.0}, "Ir 5d": {"electrons_per_atom": 8.0, "centre_eV": -3.18, "lower_mark_eV": -4.6, "upper_mark_eV": -1.6}, "Zn 3d": {"electrons_per_atom": 9.9, "centre_eV": -7.1, "lower_mark_eV": -7.2, "upper_mark_eV": -6.8}, "Ga 4s": {"electrons_per_atom": 1.2, "centre_eV": -6.88, "lower_mark_eV": -8.9, "upper_mark_eV": -2.5}, "Ga 4p": {"electrons_per_atom": 2.4, "centre_eV": -3.09, "lower_mark_eV": -6.4, "upper_mark_eV": -0.5}}, "states_at_the_fermi_level_per_eV_per_atom": 0.53, "mean_states_per_eV_per_atom_in_ranges_from_the_fermi_level": {"−1.5 to 0 eV": 0.62, "−0.3 to 0 eV": 0.63, "0 to 0.3 eV": 0.49, "0 to 1.5 eV": 0.43}, "shares_at_the_fermi_level_percent": {"Zr 4d": 40, "Ga 4p": 17, "Ir 5d": 16, "Ni 3d": 10, "Ga 4s": 1, "the rest": 15}, "states_at_the_fermi_level_per_eV_per_atom_of_its_element": {"Zr 4d": 0.64, "Ni 3d": 0.47, "Ir 5d": 0.37, "Zn 3d": 0.011, "Ga 4s": 0.026, "Ga 4p": 0.41}}, "ground_state": {"method": "r²SCAN", "program": "our DFT code", "energy_above_hull_meV_per_atom": 24, "magnetic_order": "none"}, "notes_on_the_results": {"notes": ["Within 1.5 eV of the Fermi level the density of states, per eV and atom and averaged over about 0.1 eV, is highest (0.89) at the upper end of that range. Within 1.5 eV of the Fermi level it is lowest (0.21) at +0.65 eV."]}, "run_times": {"this_property": ["Our DFT code, r²SCAN single point with density of states (9 atoms, 396 k-points, 2,420-point k-mesh for the density of states): 54 s on 16 vCPUs (AMD EPYC)."]}}